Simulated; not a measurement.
{"formula": "MgZn3Se4", "space_group": "P-43m", "property": "a dopant's or impurity's charge states, levels and formation energy", "of": {"defect": "Rh on Mg's site"}, "series": ["Guests on Mg's site in MgZn3Se4 (P-43m)", "Rh on Mg's site in different crystals"], "results": {"r²SCAN": {"method": {"name": "r²SCAN supercell at one k-point, searched from several starting structures in PBEsol, corrected for its size, and set against HSE06's band edges, with the energies of the states that are stable or nearly so from a larger supercell of 96 atoms", "program": "VASP 6.6.1 for the supercells and the alignment of the band edges, and our DFT code for the host's permittivities, gap in HSE06 and competing phases, with our own scripts for the search, the relaxations and the size correction", "known_error": "As it's run here, against 33 measured levels of 4d and 5d metals on a site (21 in Si or Ge), this method was 0.18 eV off on average, or 14% of the gap (35% at worst), and mostly too high, where guessing mid-gap is 26% off. Any that it didn't find in the gap (5) count as at its edge. That passed our mark. The tests of the method as it's run here weren't blind: the calculation, and our rules for which values count, were refined after results on those cases had been seen, though nothing was fitted to them. Formation energies were checked only for 8 interstitial 3d metals in Si, and were 0.43 eV (16%) from measured ones on average, and mostly too low.", "formation_energies": "They are VASP's, all lowered by 0.05 eV, which is our DFT code's difference from it on single points at a charge of 0, each with its own elements. That is because VASP's PAW files here are lighter."}, "values": {"host_band_gap_in_HSE06_eV": 2.64, "stable_charges": [2, 1, 0, -1], "transition_levels": [{"charges": "+2/+1", "above_valence_band_eV": 0.28, "below_conduction_band_eV": 2.36}, {"charges": "+1/0", "above_valence_band_eV": 0.66, "below_conduction_band_eV": 1.98}, {"charges": "0/-1", "above_valence_band_eV": 2.16, "below_conduction_band_eV": 0.48}], "formation_energy_with_fermi_level_at_valence_band_top_eV": {"+3": 0.71, "+2": 0.55, "+1": 0.84, "0": 1.5, "-1": 3.66, "-2": 7.14}, "formation_energy_with_fermi_level_in_mid_gap_eV": 1.5, "growth_for_these_energies": {"favours_the_defect": "most", "chemical_potentials_from_elements_at_0_K_eV": {"Rh": -0.02, "Mg": -2.1}, "in_equilibrium_with": ["the phases into which the crystal would decompose, in its place", "solid RhZn from the Materials Project", "solid Rh₃Se₄ (structure by analogy)", "solid ZnSe from the Materials Project", "solid MgSe from the Materials Project"]}, "unpaired_electrons": {"+2": 1, "+1": 2, "0": 3, "-1": 2}, "capture_of_a_carrier": {"charge_before": 1, "captures": "electron", "zero_phonon_line_eV": 1.98, "relaxation_energy_eV": 0.31, "mean_phonon_energy_meV": 20, "huang_rhys_factor": 16.0, "classical_barrier_to_nonradiative_capture_eV": 2.2, "emission_peak_if_radiative_eV": 1.66, "emission_width_at_300_K_eV": 0.31}}, "bader_charges": {"method": "Bader's partition of r²SCAN's density in our DFT code, on VASP's structures and spins, in units of e. They are usually much smaller than formal charges.", "by_the_cell's_charge": {"+2": {"guest": 0.42, "atom_that_it_replaces": 1.64, "nearest_neighbours": [{"element": "Se", "count": 4, "mean_charge": -0.54, "in_the_perfect_crystal": -1.04}]}, "+1": {"guest": 0.43, "atom_that_it_replaces": 1.64, "nearest_neighbours": [{"element": "Se", "count": 4, "mean_charge": -0.64, "in_the_perfect_crystal": -1.04}]}, "0": {"guest": 0.44, "atom_that_it_replaces": 1.64, "nearest_neighbours": [{"element": "Se", "count": 4, "mean_charge": -0.74, "in_the_perfect_crystal": -1.04}]}, "−1": {"guest": 0.23, "atom_that_it_replaces": 1.64, "nearest_neighbours": [{"element": "Se", "count": 4, "mean_charge": -0.78, "in_the_perfect_crystal": -1.04}]}}}, "second_code": {"method": "Our DFT code repeated the stable states in r²SCAN as single points on VASP's structures and spins, with its own PAW files and its own energies of the elements. It then searched each for a lower electronic state, with the spin free and the atoms held. The structures, the band edges, any change in a larger supercell and any hydrogen-like estimate are taken from the first calculation, so those aren't checked.", "levels_above_valence_band": {"(+2/+1)": {"VASP_eV": 0.28, "dft_eV": 0.27, "difference_as_percent_of_the_gap": -0.3}, "(+1/0)": {"VASP_eV": 0.66, "dft_eV": 0.65, "difference_as_percent_of_the_gap": -0.5}, "(0/−1)": {"VASP_eV": 2.16, "dft_eV": 2.14, "difference_as_percent_of_the_gap": -0.6}}, "formation_energy_from_the_elements_in_mid_gap": {"VASP_eV": 3.62, "dft_eV": 3.58, "difference_as_percent": -1.3}, "search_by_charge": {"+2": "It found no state more than 0.05 eV lower.", "+1": "It found no state more than 0.05 eV lower.", "0": "It found no state more than 0.05 eV lower.", "−1": "It found no state more than 0.05 eV lower."}}}, "HSE06": {"method": {"name": "HSE06 supercell at one k-point, with the atoms relaxed from where r²SCAN left them after a search in PBEsol, and corrected for its size, with r²SCAN's changes of energy in a larger supercell of 96 atoms", "program": "Our DFT code, after the semilocal runs in VASP 6.6.1, with our own scripts for the search, the relaxations and the size correction", "known_error": "As it's run here, against 33 measured levels of 4d and 5d metals on a site (21 in Si or Ge), this method was 0.12 eV off on average, or 10% of the gap (32% at worst), and mostly too high, where guessing mid-gap is 26% off. Any that it didn't find in the gap (6) count as at its edge. That passed our mark. The tests of the method as it's run here weren't blind: the calculation, and our rules for which values count, were refined after results on those cases had been seen, though nothing was fitted to them."}, "values": {"host_band_gap_eV": 2.64, "stable_charges": [2, 1, 0, -1], "transition_levels": [{"charges": "+2/+1", "above_valence_band_eV": 0.07, "below_conduction_band_eV": 2.57}, {"charges": "+1/0", "above_valence_band_eV": 0.45, "below_conduction_band_eV": 2.19}, {"charges": "0/-1", "above_valence_band_eV": 2.07, "below_conduction_band_eV": 0.57}], "capture_of_a_carrier": {"charge_before": -1, "captures": "hole", "zero_phonon_line_eV": 2.07, "relaxation_energy_eV": 0.37, "mean_phonon_energy_meV": 18, "huang_rhys_factor": 20.7, "classical_barrier_to_nonradiative_capture_eV": 1.95, "emission_peak_if_radiative_eV": 1.7, "emission_width_at_300_K_eV": 0.33}}}, "DD-RSH-CAM": {"method": {"name": "DD-RSH-CAM supercell at one k-point, with the atoms relaxed from where r²SCAN left them after a search in PBEsol, and corrected for its size, with r²SCAN's changes of energy in a larger supercell of 96 atoms", "program": "Our DFT code, after the semilocal runs in VASP 6.6.1, with our own scripts for the search, the relaxations and the size correction", "known_error": "As it's run here, against 31 measured levels of 4d and 5d metals on a site (21 in Si or Ge), this method was 0.17 eV off on average, or 13% of the gap (32% at worst), and mostly too high, where guessing mid-gap is 25% off. Any that it didn't find in the gap (6) count as at its edge. That passed our mark. It gave no value for 2 more. The tests of the method as it's run here weren't blind: the calculation, and our rules for which values count, were refined after results on those cases had been seen, though nothing was fitted to them."}, "values": {"host_band_gap_eV": 3.37, "stable_charges": [2, 1, 0, -1], "transition_levels": [{"charges": "+2/+1", "above_valence_band_eV": 0.13, "below_conduction_band_eV": 3.25}, {"charges": "+1/0", "above_valence_band_eV": 0.43, "below_conduction_band_eV": 2.95}, {"charges": "0/-1", "above_valence_band_eV": 2.48, "below_conduction_band_eV": 0.9}], "capture_of_a_carrier": {"charge_before": -1, "captures": "hole", "zero_phonon_line_eV": 2.48, "relaxation_energy_eV": 0.39, "mean_phonon_energy_meV": 19, "huang_rhys_factor": 20.5, "classical_barrier_to_nonradiative_capture_eV": 2.81, "emission_peak_if_radiative_eV": 2.09, "emission_width_at_300_K_eV": 0.34}}}}, "agreement": "The functionals r²SCAN, HSE06 and DD-RSH-CAM agree that this defect can turn positive (a donor level) or negative (an acceptor level), and that it is stable at a charge of +2, +1, 0 and −1. A level counts here however deep it is, and needn't dope the crystal. Of the levels that can be compared, (+1/0) differs most: r²SCAN, HSE06 and DD-RSH-CAM put it 25%, 17% and 13% of the way up their gaps, and differ by 12% of the gap. These results aren't independent: the hybrids start from r²SCAN's structures and spins, or from each other's, and try no other charge, and r²SCAN takes HSE06's band edges.", "formation_energy_from_the_elements_in_mid_gap": {"about": "The guest comes from its element at 0 K, and any atom that it replaces returns to its own, so no compound limits their chemical potentials. The Fermi level is in the middle of HSE06's gap, and each method has its own lowest charge there. The elements have r²SCAN's structures and magnetic orders in each method, but for weak moments and moves worth under 0.05 eV, and any change that r²SCAN found in a larger supercell is added in each. Unless it's noted otherwise, the r²SCAN and rev-vdW-DF2 values are VASP's, shifted by our DFT code's difference from it on single points in r²SCAN. The HSE06 value comes from the same code and supercells as its levels, with no dispersion forces. The rev-vdW-DF2 value comes from single points in VASP on r²SCAN's structures and spins, at each charge within 0.5 eV of the lowest in r²SCAN. HSE06's and rev-vdW-DF2's formation energies haven't been checked against measurements. HSE06's value rests on elemental Rh, and a hybrid is poorly suited to a metal with partly filled d bands.", "r²SCAN": {"program": "VASP, shifted towards our DFT code", "charge": 0, "energy_eV": 3.58}, "HSE06": {"program": "our DFT code", "charge": 0, "energy_eV": 2.96, "by_charge_with_fermi_level_at_valence_band_top_eV": {"+2": 2.44, "+1": 2.51, "0": 2.96, "−1": 5.03}}, "rev-vdW-DF2": {"program": "VASP, shifted towards our DFT code", "charge": 0, "energy_eV": 3.82}, "agreement": {"on_the_sign": "they agree", "spread_eV": 0.86, "spread_as_percent_of_the_mean_size": 25}}, "explaining_quantities": {"about": "These are for the first supercell, and the charges that came out stable, except those whose energy is only an estimate. Each functional relaxes from the last one's structure, and stops once it's predicted to gain under 8 meV more (16 in r²SCAN, after its first step), so distances may be a few hundredths of an Å off its own minimum, or still the last one's. One k-point can split bonds that should be equal, by as much as 6% for a soft centre in a narrow gap, and so a splitting of that size doesn't show a real distortion. A guest's move off its site may be false too. Orbitals are Kohn–Sham ones at the supercell's one k-point, which misses the band edges, and count from that functional's own valence-band top with no correction for the cell's charge, so they aren't transition levels. The nearest atoms needn't all be bonded.", "host_band_edges_on_r²SCAN's_structure_with_the_mean_potentials_aligned": {"r²SCAN": {"valence_band_top_eV": 0.0, "conduction_band_bottom_eV": 2.12}, "HSE06": {"valence_band_top_eV": -0.35, "conduction_band_bottom_eV": 2.29}}, "host_static_permittivity_in_r²SCAN_principal_values": [8.8, 8.8, 8.8], "r²SCAN": {"moments_and_shares": "within VASP's atomic spheres", "nearest_atoms_of_the_replaced_atom_Å": {"Se": [2.54, 2.54, 2.54, 2.54]}, "by_charge": {"+2": {"nearest_atoms_Å": {"Se": [2.41, 2.41, 2.43, 2.43]}, "guest_off_its_site_Å": 0.09, "largest_move_of_a_host_atom_Å": 0.19, "the_cell's_moment_μB": 1, "moment_on_the_guest_μB": 0.55, "highest_filled_orbital": {"eV": -0.04, "percent_on_the_guest": 38}, "lowest_empty_orbital": {"eV": 0.4, "percent_on_the_guest": 48}}, "+1": {"nearest_atoms_Å": {"Se": [2.46, 2.46, 2.46, 2.47]}, "guest_off_its_site_Å": 0.01, "largest_move_of_a_host_atom_Å": 0.15, "the_cell's_moment_μB": 2, "moment_on_the_guest_μB": 1.23, "highest_filled_orbital": {"eV": 0.14, "percent_on_the_guest": 40}, "lowest_empty_orbital": {"eV": 0.57, "percent_on_the_guest": 47}}, "0": {"nearest_atoms_Å": {"Se": [2.52, 2.52, 2.53, 2.53]}, "guest_off_its_site_Å": 0.0, "largest_move_of_a_host_atom_Å": 0.03, "the_cell's_moment_μB": 3, "moment_on_the_guest_μB": 1.9, "highest_filled_orbital": {"eV": 0.36, "percent_on_the_guest": 42}, "lowest_empty_orbital": {"eV": 1.7, "percent_on_the_guest": 73}}, "-1": {"nearest_atoms_Å": {"Se": [2.5, 2.5, 2.56, 2.56]}, "guest_off_its_site_Å": 0.27, "largest_move_of_a_host_atom_Å": 0.15, "the_cell's_moment_μB": 2, "moment_on_the_guest_μB": 1.46, "highest_filled_orbital": {"eV": 1.62, "percent_on_the_guest": 74}, "lowest_empty_orbital": {"eV": 2.62, "percent_on_the_guest": 77}}}}, "HSE06": {"moments_and_shares": "Hirshfeld's and Voronoi's, in our DFT code", "nearest_atoms_of_the_replaced_atom_Å": {"Se": [2.54, 2.54, 2.54, 2.54]}, "by_charge": {"+2": {"nearest_atoms_Å": {"Se": [2.37, 2.37, 2.39, 2.4]}, "guest_off_its_site_Å": 0.11, "largest_move_of_a_host_atom_Å": 0.24, "the_cell's_moment_μB": 1, "moment_on_the_guest_μB": 0.54, "highest_filled_orbital": {"eV": -0.19, "percent_on_the_guest": 21}, "lowest_empty_orbital": {"eV": 0.97, "percent_on_the_guest": 38}}, "+1": {"nearest_atoms_Å": {"Se": [2.43, 2.43, 2.43, 2.44]}, "guest_off_its_site_Å": 0.01, "largest_move_of_a_host_atom_Å": 0.18, "the_cell's_moment_μB": 2, "moment_on_the_guest_μB": 1.26, "highest_filled_orbital": {"eV": 0.0, "percent_on_the_guest": 23}, "lowest_empty_orbital": {"eV": 1.12, "percent_on_the_guest": 38}}, "0": {"nearest_atoms_Å": {"Se": [2.5, 2.5, 2.5, 2.5]}, "guest_off_its_site_Å": 0.0, "largest_move_of_a_host_atom_Å": 0.05, "the_cell's_moment_μB": 3, "moment_on_the_guest_μB": 1.99, "highest_filled_orbital": {"eV": 0.19, "percent_on_the_guest": 25}, "lowest_empty_orbital": {"eV": 2.44, "percent_on_the_guest": 60}}, "-1": {"nearest_atoms_Å": {"Se": [2.48, 2.48, 2.54, 2.54]}, "guest_off_its_site_Å": 0.26, "largest_move_of_a_host_atom_Å": 0.16, "the_cell's_moment_μB": 2, "moment_on_the_guest_μB": 1.51, "highest_filled_orbital": {"eV": 1.37, "percent_on_the_guest": 56}, "lowest_empty_orbital": {"eV": 3.5, "percent_on_the_guest": 56}}}}, "DD-RSH-CAM": {"moments_and_shares": "Hirshfeld's and Voronoi's, in our DFT code", "nearest_atoms_of_the_replaced_atom_Å": {"Se": [2.53, 2.53, 2.53, 2.53]}, "by_charge": {"+2": {"nearest_atoms_Å": {"Se": [2.36, 2.36, 2.38, 2.39]}, "guest_off_its_site_Å": 0.11, "largest_move_of_a_host_atom_Å": 0.24, "the_cell's_moment_μB": 1, "moment_on_the_guest_μB": 0.7, "highest_filled_orbital": {"eV": -0.3, "percent_on_the_guest": 14}, "lowest_empty_orbital": {"eV": 1.41, "percent_on_the_guest": 35}}, "+1": {"nearest_atoms_Å": {"Se": [2.43, 2.43, 2.43, 2.44]}, "guest_off_its_site_Å": 0.0, "largest_move_of_a_host_atom_Å": 0.17, "the_cell's_moment_μB": 2, "moment_on_the_guest_μB": 1.51, "highest_filled_orbital": {"eV": -0.13, "percent_on_the_guest": 15}, "lowest_empty_orbital": {"eV": 1.4, "percent_on_the_guest": 32}}, "0": {"nearest_atoms_Å": {"Se": [2.51, 2.51, 2.51, 2.51]}, "guest_off_its_site_Å": 0.01, "largest_move_of_a_host_atom_Å": 0.02, "the_cell's_moment_μB": 3, "moment_on_the_guest_μB": 2.17, "highest_filled_orbital": {"eV": 0.0, "percent_on_the_guest": 16}, "lowest_empty_orbital": {"eV": 3.35, "percent_on_the_guest": 61}}, "-1": {"nearest_atoms_Å": {"Se": [2.52, 2.52, 2.58, 2.58]}, "guest_off_its_site_Å": 0.27, "largest_move_of_a_host_atom_Å": 0.16, "the_cell's_moment_μB": 2, "moment_on_the_guest_μB": 1.65, "highest_filled_orbital": {"eV": 1.25, "percent_on_the_guest": 52}, "lowest_empty_orbital": {"eV": 4.61, "percent_on_the_guest": 42}}}}}, "structure": {"host": {"relaxed_in": "r²SCAN", "relaxed_by": "our DFT code", "cell": {"a": 5.738}, "sites": [["Mg", "1a", 0, 0, 0], ["Zn", "3c", 0, 0.5, 0.5], ["Se", "4e", 0.2562, 0.2562, 0.2562]], "starting_structure": "an ordered model of a disordered alloy, made by putting other elements into a structure from the Materials Project or the Crystallography Open Database and relaxing it with the learned potential PET-OMat"}, "defect_in_r²SCAN": {"supercell_vectors_Å": [[-5.738, -5.738, 5.738], [-5.738, 5.738, 5.738], [-5.738, 0.0, -11.475]], "the_16_nearest_atoms_from_the_guest_by_charge_Å": {"+2": [["Se", 1.37, 1.44, 1.36], ["Se", -1.38, 1.44, -1.35], ["Se", -1.49, -1.23, 1.47], ["Se", 1.49, -1.24, -1.47], ["Zn", 0.08, -2.74, 2.87], ["Zn", -0.08, -2.74, -2.87], ["Zn", -2.88, -2.74, -0.07], ["Zn", 2.89, -2.74, 0.08], ["Zn", -2.91, 0.0, -2.89], ["Zn", 2.91, 0.0, 2.89], ["Zn", 0.06, 2.93, -2.88], ["Zn", -0.06, 2.94, 2.89], ["Zn", 2.88, 2.95, -0.07], ["Zn", -2.88, 2.96, 0.08], ["Zn", 2.95, 0.18, -2.95], ["Zn", -2.95, 0.18, 2.95]], "+1": [["Se", -1.47, -1.33, 1.46], ["Se", 1.46, 1.33, 1.47], ["Se", -1.46, 1.33, -1.47], ["Se", 1.47, -1.34, -1.46], ["Zn", 0.05, -2.81, 2.85], ["Zn", -2.86, 2.8, 0.03], ["Zn", 2.87, 2.8, -0.03], ["Zn", -2.86, -2.81, -0.05], ["Zn", -0.04, -2.81, -2.86], ["Zn", 2.87, -2.81, 0.04], ["Zn", -0.03, 2.81, 2.87], ["Zn", 0.03, 2.81, -2.88], ["Zn", 2.94, -0.07, 2.93], ["Zn", -2.94, -0.08, -2.93], ["Zn", -2.94, 0.04, 2.93], ["Zn", 2.94, 0.04, -2.93]], "0": [["Se", 1.46, 1.46, 1.45], ["Se", -1.45, 1.46, -1.46], ["Se", 1.46, -1.46, -1.46], ["Se", -1.46, -1.46, 1.46], ["Zn", -2.85, -2.86, -0.02], ["Zn", 2.86, -2.86, 0.01], ["Zn", 0.02, -2.86, 2.86], ["Zn", -2.86, 2.86, 0.0], ["Zn", 0.0, 2.86, 2.86], ["Zn", 2.87, -0.02, 2.86], ["Zn", -2.86, -0.02, -2.86], ["Zn", -0.01, -2.87, -2.87], ["Zn", 2.87, 2.87, -0.01], ["Zn", 0.01, 2.87, -2.87], ["Zn", -2.87, 0.0, 2.87], ["Zn", 2.87, 0.0, -2.87]], "-1": [["Se", 1.56, 1.17, 1.57], ["Se", -1.57, 1.17, -1.56], ["Se", 1.39, -1.65, -1.39], ["Se", -1.4, -1.64, 1.39], ["Zn", 2.86, 2.55, 0.02], ["Zn", -0.03, 2.55, -2.86], ["Zn", -2.86, 2.55, -0.02], ["Zn", 0.02, 2.56, 2.86], ["Zn", 2.85, -0.31, -2.83], ["Zn", -2.85, -0.31, 2.83], ["Zn", 2.92, -0.28, 2.94], ["Zn", -2.93, -0.28, -2.94], ["Zn", -0.03, -3.08, 2.81], ["Zn", 0.03, -3.09, -2.82], ["Zn", 2.82, -3.09, -0.03], ["Zn", -2.82, -3.09, 0.03]]}}}, "notes": {"on all the methods": ["Charges from +3 to −3 were calculated, in a supercell of 48 atoms whose images lie 9.9 Å apart. There, at one mean-value k-point, away from Γ, VASP relaxed 57 defect structures with PBEsol, and then, with r²SCAN, the best at each charge that the defect held. A relaxation stops, often at its first step in the second functional, once it is predicted to gain under 4 meV more in the first or 8 meV in the second (16 after its first step), and that gain is counted. One that runs out of steps may have up to 50 meV left. The size correction (after Kumagai and Oba) uses a static permittivity of 8.8. Of the structures in PBEsol, 28 began from random distortions, at charges of +3, +2, +1, 0 and −1. Where PBEsol left other forms near the best there, the lowest few were relaxed in r²SCAN too. Last, one in PBEsol began from the best structure of a nearby charge. That stage found no clearly lower state that is counted.", "Only the nearest neighbours are listed, so longer bonds may be left out.", "Every value leaves out spin–orbit coupling, which in r²SCAN narrows the host's gap by 0.12 eV (6%).", "The host was relaxed with its symmetry kept. On a coarser k-mesh that both codes took, VASP's gap with the supercell's PAW files differs from our DFT code's in HSE06 by −0.017 eV (−0.7%), and in DD-RSH-CAM by −0.040 eV (−1.2%).", "DD-RSH-CAM's share of exact exchange comes from the electronic permittivity in r²SCAN, and wasn't made self-consistent. Fitted to the screening in the random-phase approximation on r²SCAN's bands, its inverse range is 1.21 Å⁻¹.", "The search can still miss a lower structure. In 91 settled defects of a random sample, twelve further random starting structures at each charge that they held lowered the least energy at some Fermi level by over 0.1 eV in 11, in r²SCAN's first supercell. The median of those falls was 0.4 eV (17% of the gap), and the largest 1.9 eV. Counting unstable charges too, 27 of 424 states fell by over 0.1 eV. This record's values include no such further random structures.", "To scale any error here, 0.1 eV is 3.8% of this crystal's gap in HSE06. The tests and other runs of ours that the methods' notes cite mostly used earlier builds of the programs."], "on r²SCAN": ["Aligned by the mean electrostatic potential, HSE06's valence-band top lies 0.35 eV below r²SCAN's, and its conduction-band bottom 0.17 eV above r²SCAN's, whose gap is 2.12 eV with the supercell's settings. Unless it is said below, a deep level stays put while those edges move, so its depth changes by that edge's shift.", "With r²SCAN, VASP also relaxed the states that are stable or nearly so in a larger supercell, of 96 atoms whose images lie 14.1 Å apart, and corrected them likewise. That changed their energies by −0.25 eV at +3, −0.12 eV at +2, −0.04 eV at +1, −0.03 eV at 0 and −0.05 eV at −1. The results include those changes, while the structures and the relaxation that follows a capture are the first cell's. Any other charge takes the change of the nearest one that was repeated. Counting from the valence-band top, the first cell alone gave (+2/+1) at 0.20 eV; (+1/0) at 0.66 eV; (0/−1) at 2.17 eV.", "At a charge of +1, with two unpaired electrons and 75% of the atoms' spin on one Rh, it has 4 Se at 2.46 Å, where Mg had 4 Se at 2.55 Å. At a charge of 0, with three unpaired electrons and 76% of the atoms' spin on one Rh, it has 4 Se at 2.52 Å, where Mg had 4 Se at 2.55 Å. At a charge of +2, with one unpaired electron and 67% of the atoms' spin on one Rh, it has 4 Se at 2.41 to 2.43 Å, where Mg had 4 Se at 2.55 Å. At a charge of −1, with two unpaired electrons and 85% of the atoms' spin on one Rh, it has 4 Se at 2.50 to 2.56 Å, where Mg had 4 Se at 2.55 Å, and lies 0.3 Å off the site.", "These energies put the crystal 14 meV per atom above its competing phases of other formulas, which is within the functional's error, so it is taken as level with them, which narrows the chemical potentials' range or fixes them.", "At a charge of +1 the defect can capture an electron from the conduction-band bottom, which frees 1.98 eV. The atoms then move, by 3.7 amu^½ Å in mass-weighted distance, and give 0.31 eV to phonons, so the emission peaks at 1.66 eV. Of that relaxation, 0.10 eV is the correction for the cell's size, mostly for the ions' polarisation beyond it. The motion and its forces are only those within the cell. By the forces that set off that motion, the phonons' mean energy is 20 meV, and so the Huang–Rhys factor is 16. That makes the band 0.19 eV wide at half its height in the cold, and 0.31 eV at 300 K. The two states' parabolas cross 2.2 eV up, which is the classical barrier to capture without light. Any error in HSE06's gap passes into these energies. Stiff modes rule the phonons' mean energy, so the Huang–Rhys factor is a lower bound. This isn't the light of a transition within Rh's own d or f shells, which wasn't calculated. In our tests of an earlier version of this method in GaN, emission peaks were 0.15 to 0.9 eV too low, or 4 to 26% of its gap.", "Where Rh has a partly filled d or f shell, its levels are less sure, since r²SCAN misplaces such a shell. That near the valence-band top, and at so high a charge, (+2/+1) may not lie in the gap at all, given the error of the correction for the cell's size.", "With the Fermi level at the valence-band top, the formation energy is 10.49 eV at a charge of −3. By these runs that charge is never stable, and in a larger cell the defect may not keep it.", "At a charge of +3, where it isn't stable, the last carriers may be the band's own, which only so small a cell holds near the defect. The size correction reaches 1.7 eV in the first supercell, so the energy at a charge of +3 is less sure. The level (+2/+1) lies inside r²SCAN's own valence band, and would leave the gap if it moved with that edge to HSE06's. HSE06 often makes so wide a gap too narrow, by a few tenths of an eV or, in the widest, by over 2 eV, so levels may lie further from one edge or both than is given, and one just inside the true gap may be missed. The edges' error also passes into the formation energies of charged states, and of those with a shallow or localised carrier.", "The chemical potentials rest on energies at 0 K in r²SCAN, by our DFT code, of the elements, the host and any competing phases, each relaxed within its symmetry and searched for lower magnetic states in small cells. Those phases were picked from lists of known and predicted crystals by earlier calculations and learned potentials' estimates, so one may have been missed. Unmeasured cells that seem to be only the host with a little of the guest weren't counted.", "The potentials depend on a compound of which our lists have no measured structure. If it isn't really so stable, the defect would usually cost less."], "on HSE06": ["Our DFT code then relaxed the perfect cell and seven of the defect's structures in HSE06, on the same lattice. The perfect cell's atoms hardly moved. The valence-band top and the gap of 2.64 eV are HSE06's by our DFT code for the crystal's own cell, whose atoms were relaxed likewise, but on a k-mesh and with its symmetry kept. That hardly changed the gap.", "At each structure's end our DFT code searched for a lower electronic state, with the net spin free. The atoms were held in that search, so it can miss a state that is lower only once they have moved. For the states that count it found none more than 0.03 eV lower.", "With r²SCAN, VASP also relaxed the states that are stable or nearly so in a larger supercell, of 96 atoms whose images lie 14.1 Å apart, and corrected them likewise. That changed their energies by −0.25 eV at +3, −0.12 eV at +2, −0.04 eV at +1, −0.03 eV at 0 and −0.05 eV at −1. HSE06 wasn't run in that cell, and its energies at those charges are given the same changes. Any other charge takes the change of the nearest one that was repeated.", "As the Fermi level rises through the gap, the defect's charge goes from +2 to +1, then 0, then −1. (+2/+1) lies 0.07 eV above the valence-band top and 2.57 eV below the conduction-band bottom. (+1/0) lies 0.45 eV above the valence-band top and 2.19 eV below the conduction-band bottom. (0/−1) lies 2.07 eV above the valence-band top and 0.57 eV below the conduction-band bottom.", "Counting from the valence-band top, the study from r²SCAN's energies, in the same gap, has (+2/+1) at 0.28 eV; (+1/0) at 0.66 eV; (0/−1) at 2.16 eV.", "At a charge of +1, with two unpaired electrons and 63% of the atoms' spin on one Rh, it has 4 Se at 2.44 Å, where Mg had 4 Se at 2.55 Å. At a charge of +2, with one unpaired electron and 53% of the atoms' spin on one Rh, it has 4 Se at 2.37 to 2.40 Å, where Mg had 4 Se at 2.55 Å. At a charge of 0, with three unpaired electrons and 66% of the atoms' spin on one Rh, it has 4 Se at 2.50 Å, where Mg had 4 Se at 2.55 Å. At a charge of −1, with two unpaired electrons and 76% of the atoms' spin on one Rh, it has 4 Se at 2.48 to 2.54 Å, where Mg had 4 Se at 2.55 Å, and lies 0.3 Å off the site.", "The defect's own relaxation in HSE06 gained 0.06 eV at +3, 0.04 eV at +2, 0.02 eV at +1, 0.02 eV at 0, 0.01 eV at −1, 0.01 eV at −2 and 0.03 eV at −3.", "At a charge of −1 the defect can capture a hole from the valence-band top, which frees 2.07 eV. The atoms then move, by 4.4 amu^½ Å in mass-weighted distance, and give 0.37 eV to phonons, so the emission peaks at 1.70 eV. Of that relaxation, 0.11 eV is the correction for the cell's size, mostly for the ions' polarisation beyond it. The motion and its forces are only those within the cell. By the forces that set off that motion, the phonons' mean energy is 18 meV, and so the Huang–Rhys factor is 21. That makes the band 0.19 eV wide at half its height in the cold, and 0.33 eV at 300 K. The two states' parabolas cross 1.9 eV up, which is the classical barrier to capture without light. Any error in HSE06's gap passes into these energies. Stiff modes rule the phonons' mean energy, so the Huang–Rhys factor is a lower bound. This isn't the light of a transition within Rh's own d or f shells, which wasn't calculated. This hybrid's light, as it's calculated here, wasn't checked against measurement.", "Where Rh has a partly filled d or f shell, its levels are less sure, since its starting structures and spins come from semilocal functionals, and a hybrid too can misplace such a shell. That near the valence-band top, and at so high a charge, (+2/+1) may not lie in the gap at all, given the error of the correction for the cell's size.", "HSE06 often makes so wide a gap too narrow, by a few tenths of an eV or, in the widest, by over 2 eV, so levels may lie further from one edge or both than is given, and one just inside the true gap may be missed."], "on DD-RSH-CAM": ["Our DFT code then relaxed the perfect cell and seven of the defect's structures in DD-RSH-CAM, on the same lattice. The perfect cell's atoms moved by up to 0.02 Å, which gained 0.03 eV, and the defect's structures were given the same moves beforehand. The valence-band top and the gap of 3.37 eV are DD-RSH-CAM's by our DFT code for the crystal's own cell, whose atoms were relaxed likewise, but on a k-mesh and with its symmetry kept. That widened the gap by 0.01 eV. DD-RSH-CAM's share of exact exchange falls from 100% at short range to 17% at long range, which is the inverse of the crystal's electronic permittivity, and is half way between at 0.4 Å.", "At each structure's end our DFT code searched for a lower electronic state, with the net spin free. The atoms were held in that search, so it can miss a state that is lower only once they have moved. For the states that count it found none more than 0.03 eV lower.", "With r²SCAN, VASP also relaxed the states that are stable or nearly so in a larger supercell, of 96 atoms whose images lie 14.1 Å apart, and corrected them likewise. That changed their energies by −0.25 eV at +3, −0.12 eV at +2, −0.04 eV at +1, −0.03 eV at 0 and −0.05 eV at −1. DD-RSH-CAM wasn't run in that cell, and its energies at those charges are given the same changes. Any other charge takes the change of the nearest one that was repeated.", "As the Fermi level rises through the gap, the defect's charge goes from +2 to +1, then 0, then −1. (+2/+1) lies 0.13 eV above the valence-band top and 3.25 eV below the conduction-band bottom. (+1/0) lies 0.43 eV above the valence-band top and 2.95 eV below the conduction-band bottom. (0/−1) lies 2.48 eV above the valence-band top and 0.90 eV below the conduction-band bottom.", "Counting from the valence-band top, the study from r²SCAN's energies, in HSE06's gap of 2.6 eV, has (+2/+1) at 0.28 eV; (+1/0) at 0.66 eV; (0/−1) at 2.16 eV. That puts (+2/+1) 2.36 eV, (+1/0) 1.98 eV and (0/−1) 0.48 eV below HSE06's conduction-band bottom.", "At a charge of +1, with two unpaired electrons and 75% of the atoms' spin on one Rh, it has 4 Se at 2.43 Å, where Mg had 4 Se at 2.53 Å. At a charge of +2, with one unpaired electron and 67% of the atoms' spin on one Rh, it has 4 Se at 2.36 to 2.39 Å, where Mg had 4 Se at 2.53 Å. At a charge of 0, with three unpaired electrons and 72% of the atoms' spin on one Rh, it has 4 Se at 2.51 Å, where Mg had 4 Se at 2.53 Å. At a charge of −1, with two unpaired electrons and 83% of the atoms' spin on one Rh, it has 4 Se at 2.52 to 2.58 Å, where Mg had 4 Se at 2.53 Å, and lies 0.3 Å off the site.", "The defect's own relaxation in DD-RSH-CAM gained 0.07 eV at +3, 0.03 eV at +2, 0.01 eV at +1, 0.00 eV at 0, 0.02 eV at −1, 0.02 eV at −2 and 0.04 eV at −3.", "At a charge of −1 the defect can capture a hole from the valence-band top, which frees 2.48 eV. The atoms then move, by 4.4 amu^½ Å in mass-weighted distance, and give 0.39 eV to phonons, so the emission peaks at 2.09 eV. Of that relaxation, 0.11 eV is the correction for the cell's size, mostly for the ions' polarisation beyond it. The motion and its forces are only those within the cell. By the forces that set off that motion, the phonons' mean energy is 19 meV, and so the Huang–Rhys factor is 20. That makes the band 0.20 eV wide at half its height in the cold, and 0.34 eV at 300 K. The two states' parabolas cross 2.8 eV up, which is the classical barrier to capture without light. Any error in DD-RSH-CAM's gap passes into these energies. Stiff modes rule the phonons' mean energy, so the Huang–Rhys factor is a lower bound. This isn't the light of a transition within Rh's own d or f shells, which wasn't calculated. This hybrid's light, as it's calculated here, wasn't checked against measurement.", "Where Rh has a partly filled d or f shell, its levels are less sure, since its starting structures and spins come from semilocal functionals, and a hybrid too can misplace such a shell. That near the valence-band top, and at so high a charge, (+2/+1) may not lie in the gap at all, given the error of the correction for the cell's size."]}, "run_times": ["HSE06 single point, with a search for lower states, in our DFT code, 2 runs (48 atoms): 238 to 452 s each on 8 vCPUs (AMD EPYC, Intel Xeon).", "HSE06 relaxation, with a search for lower states, in our DFT code, 8 runs (48 atoms): 89 to 1,865 s each on 8 vCPUs (AMD EPYC, Intel Xeon).", "HSE06 band edges of the host in our DFT code, 2 runs (8 atoms): 18 to 49 s each on 16 vCPUs (Intel Xeon).", "HSE06 relaxation of the host's own cell in our DFT code (8 atoms): 14 s on 8 vCPUs (AMD EPYC).", "DD-RSH-CAM single point, with a search for lower states, in our DFT code, 2 runs (48 atoms): 316 to 459 s each on 8 vCPUs (AMD EPYC, Intel Xeon).", "DD-RSH-CAM relaxation, with a search for lower states, in our DFT code, 8 runs (48 atoms): 509 to 2,144 s each on 8 vCPUs (AMD EPYC, Intel Xeon).", "DD-RSH-CAM band edges of the host in our DFT code, 2 runs (8 atoms): 22 to 24 s each on 16 vCPUs (Intel Xeon).", "DD-RSH-CAM relaxation of the host's own cell in our DFT code (8 atoms): 32 s on 8 vCPUs (Intel Xeon).", "HSE06 single point of a reference in our DFT code, 2 runs (1 to 2 atoms): 16 to 19 s each on 8 vCPUs (AMD EPYC).", "r²SCAN single point, with a search for lower states, in our DFT code, 5 runs (48 atoms): 40 to 226 s each on 8 vCPUs (AMD EPYC, Intel Xeon).", "r²SCAN single point of a reference in our DFT code, 2 runs (1 to 2 atoms): 3 to 5 s each on 8 vCPUs (AMD EPYC)."]}